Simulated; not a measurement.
{"formula": "CoAs3", "space_group": "Im-3", "property": "lattice thermal conductivity", "of": {"temperature_K": 600}, "method": {"name": "the phonons' Boltzmann equation with three-phonon, four-phonon and isotope scattering, and wave-like tunnelling between branches, on forces from r²SCAN", "program": "The DFT code, phono3py 4.13 and FourPhonon 1.3, with our own scripts for the force constants", "known_error": "In our test of r²SCAN near 300 K on 44 crystals that are bonded in three dimensions, it lay typically 13% above single crystals' measured values and 50% above polycrystals', and one in ten was off by a factor of 2."}, "notes": ["The conductivity is a mean over directions, for the perfect lattice as it is at 0 K, whether or not that survives to this temperature.", "The force constants were fitted to the forces in 54 randomly displaced supercells, without the long-range forces of Born charges, for which the crystal's gap in r²SCAN is too narrow.", "The strongest bonds set the cubic forces' share, which says little of a loosely held atom.", "The carriers' medians are weighted by the heat that each mode carries, and that of the free path needn't be the product of the other two. These medians follow whichever modes still carry the heat, so more scattering can raise them.", "Branches are counted from the lowest at each wavevector.", "The phonons' mesh has 343 wavevectors, and a listed mode's share of the heat is that of all its equivalent wavevectors together. The modes nearest Γ also stand for the longer waves that the mesh misses, so their shares, and those of the lowest frequencies, depend on the mesh.", "Tunnelling between branches is in the conductivity, and is left out of the shares of the heat and of the medians.", "The grains' walls are taken to scatter every phonon.", "Wavevectors q are in the reciprocal axes of the conventional cell."], "caution": "The crystal's structure or ground state is in some doubt; see the notes after the results.", "structure": {"cell": {"a": 8.2}, "sites": [["Co", "8c", 0.25, 0.25, 0.25], ["As", "24g", 0, 0.1507, 0.3417]], "relaxed_in": "r²SCAN", "starting_structure": "a measured one from the Crystallography Open Database"}, "values": {"conductivity_W_per_m_K": 11, "isotopically_pure_conductivity_W_per_m_K": 11, "conductivity_in_100_nm_grains_W_per_m_K": 6.2, "frequency_below_which_heat_is_carried_in_100_nm_grains_cm-1": {"50%": 83, "90%": 205}, "percent_of_heat_by_the_lowest_three_branches_in_100_nm_grains": 64, "lattice_thermal_diffusivity_mm2_per_s": 4.7, "isochoric_heat_capacity_MJ_per_m3_K": 2.35, "heat_carriers": {"median_free_path_nm": 79, "median_speed_km_per_s": 3.2, "median_lifetime_ps": 21, "percent_of_heat_capacity_that_carries_half_the_heat": 1.1}, "frequency_below_which_heat_is_carried_cm-1": {"50%": 71, "90%": 176}, "percent_of_heat_by_frequency_cm-1": {"0 to 50": 29, "50 to 75": 26, "75 to 100": 20, "100 to 125": 8, "125 to 150": 3, "150 to 175": 5, "175 to 200": 4, "200 to 225": 2, "over 225": 5}, "percent_of_heat_by_branch": {"1": 28, "2": 25, "3": 25, "4": 2, "5": 1, "6": 2, "7 to 48": 17}, "modes_that_carry_the_most_heat": [{"branch": 3, "at": "q = (1/7, 1/7, 0)", "equivalent_wavevectors": 12, "frequency_cm-1": 49, "speed_km_per_s": 5.8, "lifetime_ps": 38, "percent_of_heat": 11.2}, {"branch": 1, "at": "q = (1/7, 1/7, 0)", "equivalent_wavevectors": 12, "frequency_cm-1": 29, "speed_km_per_s": 3.5, "lifetime_ps": 70, "percent_of_heat": 7.6}, {"branch": 3, "at": "q = (2/7, 1/7, 1/7)", "equivalent_wavevectors": 24, "frequency_cm-1": 82, "speed_km_per_s": 5.2, "lifetime_ps": 16, "percent_of_heat": 5.6}, {"branch": 2, "at": "q = (1/7, 1/7, 0)", "equivalent_wavevectors": 12, "frequency_cm-1": 32, "speed_km_per_s": 3.8, "lifetime_ps": 42, "percent_of_heat": 5.4}, {"branch": 1, "at": "q = (2/7, 1/7, 1/7)", "equivalent_wavevectors": 24, "frequency_cm-1": 51, "speed_km_per_s": 3.4, "lifetime_ps": 30, "percent_of_heat": 4.5}, {"branch": 2, "at": "q = (2/7, 1/7, 1/7)", "equivalent_wavevectors": 24, "frequency_cm-1": 53, "speed_km_per_s": 3.5, "lifetime_ps": 27, "percent_of_heat": 4.2}, {"branch": 2, "at": "q = (2/7, 0, 0)", "equivalent_wavevectors": 6, "frequency_cm-1": 41, "speed_km_per_s": 3.3, "lifetime_ps": 60, "percent_of_heat": 2.5}, {"branch": 3, "at": "q = (2/7, 0, 0)", "equivalent_wavevectors": 6, "frequency_cm-1": 70, "speed_km_per_s": 5.6, "lifetime_ps": 21, "percent_of_heat": 2.4}], "heat_capacity_weighted_anharmonic_linewidth_percent_of_frequency": 0.57, "cubic_forces_at_classical_thermal_displacements_percent_of_harmonic": 17, "four_phonon_percent_of_heat_carrying_phonons_scattering": 7, "tunnelling_percent_of_conductivity": 2}, "measured": ["The measured thermal conductivity of the lattice is 12.5 W/(m K), at room temperature, on a hot-pressed polycrystal (Watcharapasorn et al., Materials Research Society Symposium Proceedings, 2000).", "Defects scatter too, so a real sample's value tends to lie below a perfect crystal's."], "ground_state": {"method": "r²SCAN", "program": "dft", "energy_above_hull_meV_per_atom": 0, "magnetic_order": "none"}, "notes_on_the_results": {"notes": ["The conductivity would be 10% higher without four-phonon scattering, and 1% lower in the relaxation-time approximation.", "Our own correction for the longest sound waves, which phono3py's mesh samples poorly, gives 14% of the conductivity.", "Tunnelling isn't calculated again for the mean values without four-phonon scattering, with one isotope of each element and in grains, but is held at 0.25 W/(m K).", "By the fitted force constants, the lowest optical mode at Γ is 123 cm⁻¹, with 98% of its kinetic energy on As; and the lowest mode of the waves that double the cell, at N, is 87 cm⁻¹, moving the atoms mostly across the wavevector, with 91% of its kinetic energy on As.", "A separate calculation of its harmonic spectrum, by frozen waves, found no imaginary mode at its own wavevectors.", "The remaining notes are on the crystal's structure and ground state.", "In r²SCAN, a gap as narrow as this crystal's is often half the real one, or less."]}, "run_times": {"this_property": ["Drawing of randomly displaced supercells: 1 s on 4 vCPUs (AMD EPYC).", "r²SCAN single point, 58 runs: from 37 s (48 atoms, 18 k-points) to 2.7 min (80 atoms, 24 k-points) on 16 vCPUs (AMD EPYC), summing to 85 min.", "phono3py and FourPhonon, phonon Boltzmann transport with three-phonon scattering and randomly sampled four-phonon processes, after a fit of force constants to given forces (16 atoms, 343 three-phonon q-points): 92 s on 16 vCPUs (AMD EPYC).", "Together these used 23 vCPU-hours."]}}